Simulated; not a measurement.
{"formula": "Ni3Cu2Ge2", "space_group": "R-3m", "property": "optical response and colour of a metal", "method": {"name": "r²SCAN", "program": "dft", "known_error": "In our tests on 21 metals, its reflectance near 633 nm missed the measured one by 4 percentage points in the median, but by 19 to 28 in copper, TiN and AuAl₂, and in an earlier test by 38 in VN."}, "notes": ["The spectrum is that of independent particles, without local fields or spin–orbit coupling. The free electrons' damping isn't calculated, but taken as 0.1 eV. The transitions between bands are smeared by 0.1 eV, and their lifetimes, which would smooth peaks and dips, are left out.", "A reflectance is a flat surface's at normal incidence, and the colour is that of its mirror reflection in daylight. They and ε are means over polarisations. The film is free-standing and has that mean ε, and the sunlight is AM1.5G. The sphere is far smaller than the wavelength, and a value for a range is a mean over photon energy.", "r²SCAN puts the filled d bands of Cu too high, so any transitions from them begin too low, in a true metal by some tenths of an eV.", "The lowest plasmon is taken as the first energy at which ε₁ rises through zero with an ε₂ under 2, or under 5 if that zero is sharp. The strongest peak of energy loss can lie far higher. Over 8 eV ε₁ often grazes zero, so the plasmon can be many eV wide, and another zero could have counted. Its energy hasn't been tested against measurement."], "values": {"unscreened_plasma_energy_of_free_electrons_eV": 5.66, "least_unscreened_plasma_energy_over_polarisations_eV": 4.1, "polarisation_of_plasmon_and_onset": "across c", "lowest_plasmon_eV": 16.99, "interband_onset_eV": null, "reflectance_percent": {"450 nm": 44, "550 nm": 52, "633 nm": 50, "650 nm": 50}, "permittivity_at_633_nm": {"ε1": -0.15, "ε2": 14}, "interband_ε2": {"0.5 eV": 46, "0.75 eV": 40, "1 eV": 23, "1.25 eV": 16, "1.5 eV": 13, "2 eV": 14, "3 eV": 10, "5 eV": 9.6}, "plasmonic_quality_−ε1/ε2_at_633_nm": 0.01, "colour_CIELAB": {"L*": 77, "a*": -4, "b*": 6, "C*": 7}, "sunlight_absorbed_by_an_opaque_piece_percent": 40, "daylight_through_a_10_nm_film_percent": 30, "width_of_hyperbolic_range_eV": 0.0, "absorption_of_a_small_sphere_in_water_um2_per_um3": {"400 to 700 nm": 20, "700 to 1350 nm": 6.3}, "mean_interband_ε2_from_800_to_2500_nm": 27}, "structure": {"cell": {"a": 3.966, "c": 18.643}, "sites": [["Ni", "3a", 0, 0, 0], ["Ni", "6c", 0, 0, 0.2709], ["Cu", "6c", 0, 0, 0.1352], ["Ge", "6c", 0, 0, 0.4041]], "relaxed_in": "r²SCAN", "starting_structure": "a calculated one from the Alexandria database"}, "ground_state": {"method": "r²SCAN", "program": "dft", "energy_above_hull_meV_per_atom": 64, "magnetic_order": "none"}, "notes_on_the_results": {"notes": ["The free electrons' plasma energy is 5.66 eV (6.3 across c and 4.1 along c). The plasmon is given for light polarised across c, where the crystal conducts best. That polarisation's ε₁ first rises through zero at 3.08 eV, but with an ε₂ of 9.3 that is too damped to count as a plasmon. The lowest zero that is sharp, or has little loss, is the plasmon at 16.99 eV.", "For light polarised across c, the ε₂ of the transitions between bands is already over 1 at 0.3 eV, the lowest energy that is looked at, so no onset is given. A clear window, in which it stays under 1 just above the plasmon, is looked for only where the plasmon lies under 5 eV.", "At 633 nm, by axis, ε is −3.1 + 14i across c and 5.8 + 15i along c. Depending on the polarisation, it reflects 53% across c and 44% along c, a contrast of 9 points.", "The absorption of a small sphere of it in water has no strong, clear peak between 0.5 and 5 eV, but rises to 43 μm² per μm³ by 5 eV. The sphere's plasmon needs ε₁ near −3.5 and a small ε₂.", "From 1.41 eV to 3.07 eV, ε₁ is negative for one polarisation and positive for another, and that is the widest of several such stretches. But to count as hyperbolic it has to be larger in size than ε₂ in both, and no such range is 0.05 eV wide. Within that stretch it comes nearest at 1.81 eV, where ε is −4.3 + 13i across c and 4.7 + 15i along c."]}, "run_times": {"this_property": ["r²SCAN single point with independent-particle optics (7 atoms, 864 k-points, 105 bands, k·p interpolation between the k-points): 55 s on 4 vCPUs (AMD EPYC)."]}}